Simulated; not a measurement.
{"formula": "YAuZn", "space_group": "Pnma", "property": "Mössbauer parameters", "of": {"nucleus": "197Au"}, "method": {"name": "r²SCAN", "program": "dft", "known_error": "Those of linear gold(I) were 11 to 38% too small, and those of square-planar gold(III) up to 1.9 mm/s off, most of all where the measured one is near zero."}, "notes": ["Spin–orbit coupling is left out, which can move the gradients at and beside Au. In our tests it moved some heavy elements' by next to nothing, and Bi's in Bi₂Se₃ by over half.", "The line was fitted to shifts from −1.47 to +2.45 mm/s, so one outside that range may be further off."], "values": {"sites": {"Au": {"isomer_shift_mm_per_s": null, "quadrupole_splitting_mm_per_s": 3.34, "Vzz_1e21_V_per_m2": 31.2, "asymmetry": 0.24, "Vzz_axis": "at 88° to its shortest bond (to Zn)"}}}, "structure": {"cell": {"a": 6.954, "b": 4.52, "c": 7.747}, "sites": [["Y", "4c", 0.0052, 0.25, 0.2112], ["Au", "4c", 0.279, 0.25, 0.9105], ["Zn", "4c", 0.192, 0.25, 0.5797]], "relaxed_in": "r²SCAN", "starting_structure": "a calculated one from the Alexandria database"}, "ground_state": {"method": "r²SCAN", "program": "dft", "energy_above_hull_meV_per_atom": 0, "magnetic_order": "none"}, "notes_on_the_results": {"notes": ["The parameters are for atoms at rest. Velocities are for the γ ray of 77.3 keV. The splitting has the sign of eQVzz, for the ground level's tabulated quadrupole moment Q of +547 mb (Stone, IAEA, INDC(NDS)-0833, 2021).", "At Au the isomer shift comes out as +5.25 mm/s.", "By Löwdin's projections in the DFT code, Au's d orbitals hold 9.63 electrons, and dxy + dx²−y² − (dxz + dyz)/2 − dz² is −0.01, with z along the axis of Vzz. These counts move charge from anions to cations, so they compare only between sites with like neighbours, and to about 0.03 electron. A positive imbalance makes Vzz more positive, but uneven p orbitals, which aren't counted, often outweigh it.", "The isomer shift is against a source in Pt, from the density at the nucleus by a straight line that is fitted to the measured shifts of 12 sites. It misses those by nearly a fifth of their range, so the shift isn't given as a value."]}, "run_times": {"this_property": ["r²SCAN single point with electric field gradients (12 atoms, 770 k-points): 54 s on 4 vCPUs (Intel Xeon).", "r²SCAN single point with electric field gradients on a coarser k-mesh as a check (12 atoms, 400 k-points): 24 s on 4 vCPUs (Intel Xeon).", "r²SCAN single point (12 atoms, 400 k-points): 23 s on 16 vCPUs (Intel Xeon).", "Together these used 11 vCPU-minutes."]}}